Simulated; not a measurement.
{"formula": "NdCr2B6", "space_group": "Immm", "property": "plasma frequency and Fermi velocity", "method": {"name": "r²SCAN", "program": "Our DFT code and BoltzTraP2 26.3.1", "known_error": "In our tests on 28 metals, its plasma frequencies missed the measured ones by 13% in the median and were mostly too high, most of all in the magnets Fe and FeSn, at 1.7 and 2.6 times the measured."}, "notes": ["BoltzTraP2 interpolated the bands from 2575 irreducible k-points. The sums over the Fermi surface are at 300 K, without spin–orbit coupling. The plasma frequency is Drude's, unscreened. All electrons are taken to have one mean free path λ, which isn't calculated. Correlations that make electrons heavier are left out.", "These are the figures of the magnetic order that is given, and can change much with that order.", "The remaining notes are on the crystal's structure and ground state.", "Nd is calculated as trivalent, with its 4f electrons held in the core, so their moment and levels are left out. Its PAW file is pslibrary's, regenerated with an added f projector that was set by agreement with VASP.", "r²SCAN puts the magnetic metals Cr, Fe and Co too low in energy beside many of their compounds, so one that has been made can seem unstable, most of all where that element is among its competing phases.", "r²SCAN can give a metal moments that are too large, or that the real one lacks, and can choose the wrong order."], "structure": {"cell": {"a": 3.117, "b": 6.612, "c": 8.316}, "sites": [["Nd", "2a", 0, 0, 0], ["Cr", "4j", 0.5, 0, 0.3453], ["B", "4h", 0, 0.1383, 0.5], ["B", "8l", 0, 0.2344, 0.3024]], "relaxed_in": "r²SCAN", "starting_structure": "a calculated one from the Materials Project"}, "values": {"plasma_frequency_eV": 2.92, "rms_fermi_velocity_1e5_m_per_s": 3.06, "resistivity_times_mean_free_path_1e-16_ohm_m2": 19.3, "lowest_plasma_frequency_eV": 2.55, "highest_plasma_frequency_eV": 3.34, "resistivity_times_mean_free_path_along_best_axis_1e-16_ohm_m2": 15.1, "resistivity_times_mean_free_path_along_worst_axis_1e-16_ohm_m2": 24.4}, "ground_state": {"method": "r²SCAN", "program": "our DFT code", "energy_above_hull_meV_per_atom": 21, "magnetic_order_without_4f_moments": "antiferromagnetic"}, "notes_on_the_results": {"notes": ["The plasma frequency is 3.34 eV along c, 2.82 along b and 2.55 along a, with a root mean square of 2.92. On their own k-mesh, these sums have 0.33 states per eV and atom at the Fermi level.", "The resistivity times λ is 15.1 × 10⁻¹⁶ Ω m² along c, 20.9 along b and 24.4 along a, with a harmonic mean of 19.3."]}, "run_times": {"this_property": ["Our DFT code, r²SCAN single point with band energies, 11 runs (18 atoms, 504 k-points, spin-polarised): from 29 s (bands at 144 k-points) to 60 s (bands at 644 k-points) on 16 vCPUs (AMD EPYC), summing to 8.1 min.", "BoltzTraP2, band interpolation and Boltzmann transport, 4 runs (18 atoms, 12 bands): from 5 s (144 irreducible k-points) to 41 s (2,575 irreducible k-points) on 4 vCPUs (AMD EPYC), summing to 61 s.", "Together these used 2.2 vCPU-hours."]}}